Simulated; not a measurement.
{"formula": "MnVSe3", "space_group": "P2_1/m", "property": "relaxed structure and formation energy", "method": {"name": "r²SCAN", "program": "dft", "known_error": "On magnetic metals in our tests, it missed measured formation enthalpies by 0.08 eV per atom and volumes by 2% on average. Its competing phases and elements may have used any of our builds. Put on one zero, their energies agreed within 0.13 meV per atom in nine of ten, but about one magnetic run in fifty ended in another state."}, "notes": ["The hull is built from a list of measured and predicted phases of these elements, in the same method. Most of those were relaxed by a learned potential and then loosely by DFT, which in a few left the potential's cell as it was.", "In our tests the cohesive energies of 22 transition metals missed by 0.4 eV per atom on average, and a compound carries its elements' errors in proportion.", "The states at the Fermi level are averaged over about 0.1 eV.", "A label such as Se1 counts that element's sites, in the structure's order.", "The formation energy is relative to antiferromagnetic δ-Mn (lower in r²SCAN than its usual form), bcc V and trigonal Se.", "Our list of phases has no other structure of this formula, so none was compared.", "Without a U, r²SCAN can turn an insulating sulfide or selenide with moments into a metal, as r²SCAN did GaV₄S₈ in our tests, though most such metals had no gap in HSE06 either.", "r²SCAN can give a metal moments that are too large, or that the real one lacks, and can choose the wrong order."], "structure": {"cell": {"a": 6.484, "b": 3.688, "c": 8.854, "beta": 103.05}, "sites": [["Mn", "2e", 0.2224, 0.25, 0.4794], ["V", "2e", 0.3803, 0.25, 0.8576], ["Se", "2e", 0.5388, 0.25, 0.3396], ["Se", "2e", 0.7478, 0.25, 0.9942], ["Se", "2e", 0.9942, 0.25, 0.6817]], "relaxed_in": "r²SCAN", "before_relaxation": {"source": "a calculated one from the Alexandria database", "space_group": "P2_1/m", "cell": {"a": 6.553, "b": 3.482, "c": 8.667, "beta": 105.32}, "sites": [["Mn", "2e", 0.2151, 0.25, 0.4963], ["V", "2e", 0.3838, 0.25, 0.8585], ["Se", "2e", 0.5283, 0.25, 0.3369], ["Se", "2e", 0.7562, 0.25, 0.9932], ["Se", "2e", 0.9902, 0.25, 0.687]]}}, "values": {"formation_energy_eV_per_atom": -0.872, "energy_above_hull_meV_per_atom": 25, "cohesive_energy_eV_per_atom": 3.97, "band_gap_eV": 0.0, "states_at_fermi_level_per_eV_per_atom": 0.52, "unenhanced_sommerfeld_coefficient_mJ_per_K2_per_mol_of_atoms": 1.23, "density_g_per_cm3": 5.52, "volume_Å3_per_atom": 20.63, "magnetic_order": "ferromagnetic", "kind_of_order_is_decided_in_this_method": true, "net_moment_μB_per_formula_unit": 6.0, "dimensions_of_bonding": 3, "is_polar": false, "nearest_neighbours_Å": {"V–Se": 2.42, "Mn–Se": 2.55}, "neighbours": {"Mn": "6 Se at 2.55 to 2.69 Å [MnSe₆ octahedron, angles 83 to 97°]", "V": "6 Se at 2.42 to 2.67 Å and 2 V at 3.22 Å [VSe₆ octahedron, uneven bonds, angles 85 to 98°]", "Se1": "3 Mn (1 at 2.63 and 2 at 2.69 Å) and 2 V at 2.67 Å", "Se2": "3 V (1 at 2.42 and 2 at 2.51 Å)", "Se3": "3 Mn (2 at 2.55 and 1 at 2.57 Å) and 1 V at 2.63 Å"}, "shortest_distances_of_other_pairs_Å": {"Mn–V": 3.27, "Mn–Mn": 3.51}, "lowest_mixture_of_other_formulas": [{"formula": "V5Se8", "space_group": "C2/m", "share_of_atoms": 0.52, "formation_energy_eV_per_atom": -0.98, "structure_is_from": "the Materials Project"}, {"formula": "MnSe", "space_group": "F-43m", "share_of_atoms": 0.24, "formation_energy_eV_per_atom": -0.94, "structure_is_from": "the Materials Project"}, {"formula": "MnSe2", "space_group": "P-3m1", "share_of_atoms": 0.24, "formation_energy_eV_per_atom": -0.675, "structure_is_by_analogy": true}], "energy_above_that_mixture_meV_per_atom": 25}, "notes_on_the_results": {"notes": ["A learned potential took the first steps in at least one of the crystal's relaxations, and DFT finished the one that gave this structure. No distortion of lower symmetry was looked for, except any that an order of spins or orbitals brings, so the crystal may be unstable against one.", "The MnSe in the mixture lies 40 meV per atom below its usual form, which is in space group Fm-3m (COD 1541251).", "The MnSe₂ in the mixture lies 46 meV per atom below a measured form, which is in space group Pa-3 (COD 1010097).", "The relaxed crystal is itself among the listed phases, one from Alexandria."]}, "run_times": {"relaxation_and_ground_state": ["The learned potential PET-OMat, first guess at the structure, which DFT may not use (10 atoms): 8 s on 4 vCPUs (Intel Xeon).", "r²SCAN single point, 34 runs (spin-polarised): from 13 s (10 atoms, 48 k-points) to 6.2 min (20 atoms, 210 k-points) on 4 vCPUs, summing to 57 min.", "r²SCAN single point, 34 runs (spin-polarised): from 8 s (10 atoms, 150 k-points, light settings) to 27 s (20 atoms, 216 k-points) on 16 vCPUs (AMD EPYC), summing to 8.3 min.", "r²SCAN relaxation, with its SCF unconverged (10 atoms, 192 k-points, spin-polarised, 4 steps): 3.8 min on 16 vCPUs (AMD EPYC).", "r²SCAN relaxation (10 atoms, 192 k-points, spin-polarised, 18 steps): 33 min on 16 vCPUs (AMD EPYC).", "r²SCAN relaxation, 8 runs (spin-polarised): from 20 s (10 atoms, 84 k-points, 6 steps) to 2.8 min (20 atoms, 90 k-points, 8 steps) on 16 vCPUs, summing to 7.8 min.", "r²SCAN relaxation (10 atoms, 168 k-points, spin-polarised, 3 steps): 96 s on 4 vCPUs (Intel Xeon).", "r²SCAN single point with band energies, 3 runs (10 atoms, 432 k-points, spin-polarised): from 94 s (bands at 10 k-points) to 2.9 min (bands at 9 k-points) on 4 vCPUs (Intel Xeon), summing to 7.2 min.", "Together these used 18 vCPU-hours."]}}